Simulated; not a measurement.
{"formula": "CsP2IO8", "space_group": "C2/m", "property": "electric field gradients and quadrupole couplings", "method": {"name": "r²SCAN", "program": "dft", "known_error": "In our tests on 74 crystals, 83 quadrupole couplings of various elements lay typically 10% from the measured ones, and within 25% four times in five, though small ones can be far off."}, "notes": ["The gradients are for atoms at rest. Vzz is the tensor's principal value of largest size. A coupling is the size of eQVzz/h, for the isotope's tabulated quadrupole moment Q (Stone, IAEA, INDC(NDS)-0833, 2021). A site's number counts its element's sites in the structure's order.", "Spin–orbit coupling is left out, which can move the gradients at and beside I. In our tests it moved some heavy elements' by next to nothing, and Bi's in Bi₂Se₃ by over half.", "The remaining notes are on the crystal's structure and ground state.", "The gap in r²SCAN is typically 20 to 30% too narrow, by our tests.", "With spin–orbit coupling a gap in r²SCAN is usually too narrow, so it needn't be nearer the real one than the gap without."], "structure": {"cell": {"a": 8.324, "b": 5.35, "c": 8.983, "beta": 96.42}, "sites": [["Cs", "2a", 0, 0, 0], ["P", "4i", 0.3764, 0, 0.6886], ["I", "2c", 0, 0, 0.5], ["O", "4i", 0.2482, 0, 0.5469], ["O", "4i", 0.3151, 0, 0.8367], ["O", "8j", 0.0139, 0.2649, 0.33]], "relaxed_in": "r²SCAN", "starting_structure": "a calculated one from the Alexandria database"}, "values": {"sites": {"Cs": {"Vzz_1e21_V_per_m2": -5.8, "asymmetry": 0.54, "isotope": "133Cs", "quadrupole_coupling_size_MHz": 0.481, "highest_NQR_line_MHz": 0.1}, "P": {"Vzz_1e21_V_per_m2": -5.36, "asymmetry": 0.09}, "I": {"Vzz_1e21_V_per_m2": -14.2, "asymmetry": 0.13, "Vzz_axis": "along b", "isotope": "127I", "quadrupole_coupling_size_MHz": 236, "highest_NQR_line_MHz": 70.6}, "O1": {"Vzz_1e21_V_per_m2": 12.6, "asymmetry": 0.44, "isotope": "17O", "quadrupole_coupling_size_MHz": 7.77, "highest_NQR_line_MHz": 2.25}, "O2": {"Vzz_1e21_V_per_m2": 7.44, "asymmetry": 0.15, "isotope": "17O", "quadrupole_coupling_size_MHz": 4.6, "highest_NQR_line_MHz": 1.38}, "O3": {"Vzz_1e21_V_per_m2": 12.0, "asymmetry": 0.46, "isotope": "17O", "quadrupole_coupling_size_MHz": 7.44, "highest_NQR_line_MHz": 2.15}}}, "ground_state": {"method": "r²SCAN", "program": "dft", "energy_above_hull_meV_per_atom": 29, "magnetic_order": "none"}, "notes_on_the_results": {"notes": ["By Löwdin's projections, I's p orbital along the axis of Vzz holds 0.89 electrons, and the two across it 0.81 each on average. These counts move charge from anions to cations, so they compare only between sites with like neighbours, and to about 0.03 electron. In our tests an imbalance of under 0.2 electron followed the gradient poorly."]}, "run_times": {"this_property": ["r²SCAN single point with electric field gradients (12 atoms, 243 k-points): 27 s on 4 vCPUs (Intel Xeon).", "r²SCAN single point (12 atoms, 243 k-points): 29 s on 4 vCPUs (Intel Xeon).", "Together these used 3.7 vCPU-minutes."]}}